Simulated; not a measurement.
{"material": "amorphous Hf₀.₅La₀.₅O₁.₂₇N₀.₃₂ on In₂AsP", "family": "amorphous insulators on silicon, germanium and other cubic channels", "design": {"channel": "In2AsP", "host": "La", "guest": "Hf", "share": 0.5, "nitrogen": 0.2}, "what": "one periodic stack of amorphous Hf₀.₅La₀.₅O₁.₂₇N₀.₃₂ and In₂AsP(001), with two interfaces", "formula": "Hf27In48La27As20N19O78P20", "method": "A stack is periodic, with two abrupt interfaces on In₂AsP(001), and has no native oxide, interlayer, hydrogen or fixed charge. Both of the channel's faces end in In. The insulator has just enough extra anions to take the electrons of the faces' cut bonds. The channel is an unstrained, ordered cell of eight atoms, and not a random alloy. The insulator was melted and quenched between the faces by the learned potential PET-MAD, with every mass set to 25 u, under restraints that keep the channel whole, its back bonds free of anions, the anions apart and the film unpolarised. Then r²SCAN relaxed it for up to about eight steps at one k-point, with the channel's inner planes held, and lined up the two sides by the potentials at their atoms. The insulator's edges are medians over 6 cells of the glass alone, which PET-MAD quenched and r²SCAN relaxed. They are from PBE0 with 1/ε∞ of exact exchange, in one snapshot of PET-MAD's zero-point and 300 K vibrations. The channel's edges are HSE06's at r²SCAN's lattice, with the valence edge raised as spin–orbit coupling raises r²SCAN's. The code is our DFT code, but for the channel's lattice and spin–orbit shift and the glass's ε∞, which are VASP's.", "check_against_measurements": {"summary": "This method failed its check, against internal photoemission from one group on 12 channels and photoemission from seven groups on silicon. Between channels, a change in the insulator's conduction edge over the channel's valence edge was 0.68 eV off (root mean square), where 0.5 was allowed and predicting no change gives 0.70. A change of insulator was 0.69 eV off for electrons, against 0.64, and 0.87 for holes, against 0.92. Without silica, both were about twice as far off as predicting no change. Against internal photoemission, the conduction edges of insulators other than silica lay 0.5 eV too low on silicon, on average, and 0.5 eV too high on germanium. Barriers for holes were 0.7 eV too high on average, and Al₂O₃'s and HfO₂'s on silicon 0.9 to 2.3 eV too high. Nine of the alloy channels weren't compared, SiGe among them. The channel's gap, which the barrier for electrons subtracts, is unchecked, as are the density, the permittivity and the bonds.", "properties": {}}, "caveats": ["The potential feels no long-range field, and it sets where the ions near the interface end up, and so the interface's dipole. Melting eight pairs again in r²SCAN moved their mean barriers by up to 0.7 eV, and the standard errors leave that out.", "A stack has a gap if r²SCAN gives it over 0.3 eV at its one k-point. The others are averaged in, and the mean is unsound if they are the majority.", "By our own rule, a cell is partly crystallised if its cations' strongest Bragg peak is over half a perfect crystal's. Glassy ones have 0.15 to 0.4 of it, and some lie between.", "The hybrid's gaps of these glasses can miss those of real films by about 2 eV either way. Silica's is 9.9 eV against a measured 8.9 (Afanas'ev and Stesmans, 2000)."], "this_stack": {"electron_barrier_ev": 2.509, "hole_barrier_ev": 1.171, "r2scan_gap_at_one_k_point_ev": 1.564}, "mean_of_all_stacks": {"electron_barrier_ev": 2.734, "hole_barrier_ev": 0.947, "percent_with_a_gap": 100.0}, "partly_crystallised": false, "strongest_bragg_peak_of_the_cations": 0.34, "mean_atom_of_the_channel_faces": {"bonds_to_insulator_anions": 2.375, "bonds_to_insulator_cations": 0.0, "bonds_along_the_face": 0.0, "share_with_under_four_bonds": 0.0}, "largest_force_left_ev_angstrom": 0.684, "quench_ps": 14.1, "structure_from_learned_potential": {"lattice_angstrom": [[12.012, 0.0, 0.0], [0.0, 12.012, 0.0], [0.0, 0.0, 32.925]], "sites_fractional": [["In", 0.0021, 0.9816, 0.4506], ["In", 0.2649, 0.2818, 0.4516], ["In", 0.9739, 0.4513, 0.4671], ["In", 0.3057, 0.7535, 0.4543], ["In", 0.5626, 0.0089, 0.4644], ["In", 0.7929, 0.2315, 0.4541], ["In", 0.5159, 0.4693, 0.4655], ["In", 0.7676, 0.7961, 0.45], ["P", 0.1216, 0.3898, 0.4116], ["As", 0.3812, 0.119, 0.417], ["P", 0.1445, 0.8597, 0.4126], ["As", 0.3998, 0.604, 0.4114], ["P", 0.6441, 0.3617, 0.4155], ["As", 0.8983, 0.1149, 0.4024], ["P", 0.6264, 0.8872, 0.4053], ["As", 0.8756, 0.6184, 0.4192], ["In", 0.0167, 0.2606, 0.3627], ["In", 0.2511, 0.005, 0.3662], ["In", 0.0055, 0.7441, 0.3668], ["In", 0.2488, 0.5057, 0.3647], ["In", 0.5055, 0.2481, 0.3678], ["In", 0.7503, 0.0052, 0.3607], ["In", 0.5036, 0.7482, 0.364], ["In", 0.7469, 0.5005, 0.3672], ["P", 0.125, 0.125, 0.3192], ["As", 0.375, 0.375, 0.3192], ["P", 0.125, 0.625, 0.3192], ["As", 0.375, 0.875, 0.3192], ["P", 0.625, 0.125, 0.3192], ["As", 0.875, 0.375, 0.3192], ["P", 0.625, 0.625, 0.3192], ["As", 0.875, 0.875, 0.3192], ["In", 0.004, 0.0, 0.2736], ["In", 0.246, 0.25, 0.2736], ["In", 0.004, 0.5, 0.2736], ["In", 0.246, 0.75, 0.2736], ["In", 0.504, 0.0, 0.2736], ["In", 0.746, 0.25, 0.2736], ["In", 0.504, 0.5, 0.2736], ["In", 0.746, 0.75, 0.2736], ["P", 0.125, 0.375, 0.228], ["As", 0.375, 0.125, 0.228], ["P", 0.125, 0.875, 0.228], ["As", 0.375, 0.625, 0.228], ["P", 0.625, 0.375, 0.228], ["As", 0.875, 0.125, 0.228], ["P", 0.625, 0.875, 0.228], ["As", 0.875, 0.625, 0.228], ["In", 0.004, 0.25, 0.1824], ["In", 0.246, 0.0, 0.1824], ["In", 0.004, 0.75, 0.1824], ["In", 0.246, 0.5, 0.1824], ["In", 0.504, 0.25, 0.1824], ["In", 0.746, 0.0, 0.1824], ["In", 0.504, 0.75, 0.1824], ["In", 0.746, 0.5, 0.1824], ["P", 0.125, 0.125, 0.1368], ["As", 0.375, 0.375, 0.1368], ["P", 0.125, 0.625, 0.1368], ["As", 0.375, 0.875, 0.1368], ["P", 0.625, 0.125, 0.1368], ["As", 0.875, 0.375, 0.1368], ["P", 0.625, 0.625, 0.1368], ["As", 0.875, 0.875, 0.1368], ["In", 0.0011, 0.0045, 0.0928], ["In", 0.245, 0.2541, 0.0892], ["In", 0.0045, 0.4984, 0.0918], ["In", 0.2432, 0.751, 0.0923], ["In", 0.4998, 0.0054, 0.0909], ["In", 0.7443, 0.256, 0.0907], ["In", 0.5017, 0.5001, 0.09], ["In", 0.7375, 0.7584, 0.0925], ["P", 0.1189, 0.3772, 0.0418], ["As", 0.3733, 0.1259, 0.0389], ["P", 0.1176, 0.8749, 0.0489], ["As", 0.361, 0.6235, 0.044], ["P", 0.6341, 0.392, 0.0416], ["As", 0.8798, 0.1315, 0.0461], ["P", 0.6276, 0.89, 0.0445], ["As", 0.8722, 0.6327, 0.0511], ["In", 0.01, 0.2376, 0.9938], ["In", 0.2299, 0.9848, 0.9983], ["In", 0.9773, 0.7696, 0.0028], ["In", 0.2005, 0.5348, 0.9974], ["In", 0.554, 0.2202, 0.0092], ["In", 0.7633, 0.0055, 0.9966], ["In", 0.4914, 0.7652, 0.0075], ["In", 0.7493, 0.5584, 0.9929], ["La", 0.5161, 0.771, 0.8712], ["Hf", 0.0009, 0.1201, 0.8135], ["O", 0.4326, 0.6259, 0.835], ["O", 0.0066, 0.5543, 0.5175], ["O", 0.9701, 0.8287, 0.7434], ["O", 0.0919, 0.7625, 0.6523], ["N", 0.844, 0.6262, 0.9432], ["La", 0.4816, 0.3531, 0.7489], ["O", 0.3444, 0.6909, 0.6433], ["N", 0.1993, 0.6763, 0.733], ["La", 0.7025, 0.2396, 0.5482], ["Hf", 0.0224, 0.3224, 0.8837], ["La", 0.4991, 0.5165, 0.9414], ["O", 0.1639, 0.5525, 0.5948], ["La", 0.4933, 0.0177, 0.9295], ["O", 0.1966, 0.3443, 0.8745], ["Hf", 0.0411, 0.1934, 0.5227], ["La", 0.3791, 0.3005, 0.5491], ["Hf", 0.2123, 0.3013, 0.8104], ["O", 0.64, 0.0918, 0.7719], ["O", 0.3295, 0.2856, 0.6217], ["O", 0.0186, 0.4991, 0.879], ["O", 0.7944, 0.2389, 0.6094], ["La", 0.943, 0.5322, 0.7999], ["Hf", 0.5325, 0.7784, 0.5281], ["O", 0.8497, 0.3404, 0.8825], ["O", 0.1017, 0.0489, 0.4967], ["La", 0.3396, 0.0017, 0.8258], ["O", 0.0636, 0.3327, 0.9425], ["O", 0.6478, 0.8769, 0.9094], ["O", 0.8667, 0.9209, 0.8808], ["O", 0.6587, 0.8629, 0.5039], ["O", 0.8914, 0.1785, 0.9454], ["La", 0.2321, 0.7324, 0.5842], ["O", 0.0624, 0.8109, 0.5669], ["O", 0.1695, 0.1374, 0.7907], ["Hf", 0.442, 0.8731, 0.6349], ["O", 0.8337, 0.2322, 0.6951], ["La", 0.5314, 0.9636, 0.7376], ["O", 0.1631, 0.6979, 0.8953], ["La", 0.7791, 0.7738, 0.7337], ["La", 0.3014, 0.4782, 0.638], ["O", 0.5923, 0.3916, 0.5204], ["La", 0.5223, 0.6475, 0.6863], ["O", 0.139, 0.1259, 0.9725], ["N", 0.5119, 0.0269, 0.6389], ["La", 0.2906, 0.9905, 0.5107], ["O", 0.6966, 0.5891, 0.6681], ["O", 0.5805, 0.326, 0.8181], ["O", 0.6656, 0.2209, 0.8798], ["La", 0.9961, 0.604, 0.6885], ["O", 0.3748, 0.8727, 0.9751], ["O", 0.5986, 0.6448, 0.9813], ["La", 0.2547, 0.2785, 0.9406], ["La", 0.4064, 0.7144, 0.774], ["N", 0.457, 0.4215, 0.8777], ["Hf", 0.9253, 0.1375, 0.6019], ["La", 0.7414, 0.38, 0.6565], ["O", 0.4306, 0.8531, 0.4824], ["La", 0.005, 0.0156, 0.9243], ["O", 0.223, 0.7718, 0.5101], ["N", 0.2694, 0.3104, 0.7481], ["N", 0.9175, 0.3032, 0.4956], ["O", 0.3248, 0.0881, 0.5698], ["Hf", 0.9608, 0.8261, 0.6152], ["Hf", 0.9184, 0.826, 0.8311], ["O", 0.0799, 0.6426, 0.9718], ["O", 0.4012, 0.8337, 0.6999], ["O", 0.8705, 0.6094, 0.7425], ["O", 0.511, 0.0732, 0.8611], ["O", 0.3781, 0.3803, 0.4831], ["O", 0.2945, 0.4638, 0.95], ["O", 0.9572, 0.1332, 0.7525], ["N", 0.5304, 0.2158, 0.5863], ["O", 0.7073, 0.1006, 0.4879], ["Hf", 0.5865, 0.5215, 0.5592], ["O", 0.7117, 0.4179, 0.9417], ["Hf", 0.4856, 0.2519, 0.8658], ["O", 0.2688, 0.9047, 0.6349], ["O", 0.9168, 0.6461, 0.6082], ["O", 0.3772, 0.5065, 0.7109], ["O", 0.3442, 0.1379, 0.6806], ["O", 0.0428, 0.1519, 0.8746], ["Hf", 0.4676, 0.2049, 0.6451], ["O", 0.5825, 0.755, 0.7382], ["O", 0.7492, 0.4767, 0.8334], ["O", 0.6236, 0.6898, 0.5726], ["Hf", 0.5595, 0.5016, 0.8361], ["N", 0.8747, 0.8829, 0.9662], ["O", 0.4947, 0.8786, 0.8043], ["O", 0.8346, 0.7877, 0.6595], ["N", 0.367, 0.8989, 0.8895], ["O", 0.766, 0.3139, 0.7678], ["O", 0.4708, 0.0765, 0.5115], ["O", 0.3818, 0.0634, 0.7592], ["O", 0.672, 0.0287, 0.5694], ["Hf", 0.2549, 0.1463, 0.7324], ["O", 0.2012, 0.248, 0.51], ["N", 0.0623, 0.2206, 0.5848], ["La", 0.9855, 0.4788, 0.5834], ["Hf", 0.7495, 0.2535, 0.9306], ["La", 0.69, 0.0127, 0.8359], ["Hf", 0.7742, 0.5311, 0.8947], ["Hf", 0.2792, 0.8027, 0.9251], ["O", 0.1551, 0.4607, 0.6826], ["O", 0.9298, 0.4382, 0.6584], ["La", 0.2767, 0.5376, 0.871], ["N", 0.6264, 0.5983, 0.8867], ["O", 0.1728, 0.913, 0.7227], ["N", 0.8899, 0.8791, 0.4848], ["N", 0.4449, 0.8679, 0.5714], ["O", 0.0366, 0.3072, 0.8181], ["La", 0.9889, 0.9883, 0.7053], ["O", 0.5518, 0.3039, 0.6827], ["Hf", 0.7868, 0.1547, 0.7486], ["O", 0.0281, 0.9519, 0.8177], ["N", 0.7306, 0.4948, 0.5924], ["N", 0.8284, 0.1439, 0.8179], ["O", 0.7766, 0.849, 0.8033], ["Hf", 0.5042, 0.0489, 0.5724], ["La", 0.2081, 0.1069, 0.6259], ["Hf", 0.7961, 0.798, 0.9189], ["N", 0.657, 0.1362, 0.9672], ["O", 0.121, 0.1461, 0.6926], ["O", 0.1539, 0.9035, 0.9464], ["N", 0.8962, 0.0956, 0.5441], ["O", 0.5285, 0.5179, 0.7749], ["O", 0.2646, 0.8268, 0.8008], ["O", 0.5946, 0.7987, 0.6464], ["Hf", 0.1255, 0.7966, 0.7695], ["O", 0.8192, 0.8542, 0.5788], ["O", 0.3915, 0.6719, 0.9199], ["Hf", 0.012, 0.6341, 0.9118], ["O", 0.5249, 0.6153, 0.5076], ["Hf", 0.2215, 0.4916, 0.7386], ["O", 0.4282, 0.2027, 0.923], ["Hf", 0.2377, 0.7973, 0.6849], ["La", 0.7208, 0.9539, 0.6401], ["La", 0.0107, 0.3086, 0.7062], ["O", 0.7688, 0.9939, 0.7112], ["Hf", 0.7953, 0.9631, 0.5312], ["O", 0.0303, 0.7069, 0.8089], ["Hf", 0.7504, 0.2993, 0.8283], ["La", 0.029, 0.7399, 0.5037], ["N", 0.9579, 0.9925, 0.6334], ["O", 0.2378, 0.4744, 0.8028], ["Hf", 0.7468, 0.6571, 0.6155], ["N", 0.8852, 0.6998, 0.8741], ["O", 0.0494, 0.4673, 0.7482], ["O", 0.3537, 0.2248, 0.8305], ["O", 0.4478, 0.4806, 0.5868]]}, "structure_after_r2scan": {"lattice_angstrom": [[12.012, 0.0, 0.0], [0.0, 12.012, 0.0], [0.0, 0.0, 32.925]], "sites_fractional": [["In", 0.0009, 0.9723, 0.4513], ["In", 0.2606, 0.2747, 0.451], ["In", 0.9685, 0.4412, 0.4669], ["In", 0.3019, 0.7392, 0.4525], ["In", 0.558, 0.9965, 0.4643], ["In", 0.7864, 0.222, 0.4543], ["In", 0.5139, 0.4541, 0.4648], ["In", 0.7647, 0.7886, 0.4497], ["P", 0.1193, 0.387, 0.4114], ["As", 0.3803, 0.1142, 0.4169], ["P", 0.1444, 0.8547, 0.4116], ["As", 0.4011, 0.5938, 0.41], ["P", 0.6429, 0.3544, 0.414], ["As", 0.8987, 0.1087, 0.4031], ["P", 0.6259, 0.8819, 0.4045], ["As", 0.872, 0.6112, 0.4189], ["In", 0.0136, 0.2572, 0.3634], ["In", 0.2495, 0.0029, 0.3664], ["In", 0.0025, 0.7411, 0.3673], ["In", 0.2463, 0.5033, 0.3645], ["In", 0.5016, 0.2442, 0.3677], ["In", 0.7487, 0.0038, 0.3613], ["In", 0.5005, 0.7448, 0.3642], ["In", 0.7434, 0.4969, 0.3669], ["P", 0.125, 0.125, 0.3192], ["As", 0.375, 0.375, 0.3192], ["P", 0.125, 0.625, 0.3192], ["As", 0.375, 0.875, 0.3192], ["P", 0.625, 0.125, 0.3192], ["As", 0.875, 0.375, 0.3192], ["P", 0.625, 0.625, 0.3192], ["As", 0.875, 0.875, 0.3192], ["In", 0.004, 0.0, 0.2736], ["In", 0.246, 0.25, 0.2736], ["In", 0.004, 0.5, 0.2736], ["In", 0.246, 0.75, 0.2736], ["In", 0.504, 0.0, 0.2736], ["In", 0.746, 0.25, 0.2736], ["In", 0.504, 0.5, 0.2736], ["In", 0.746, 0.75, 0.2736], ["P", 0.125, 0.375, 0.228], ["As", 0.375, 0.125, 0.228], ["P", 0.125, 0.875, 0.228], ["As", 0.375, 0.625, 0.228], ["P", 0.625, 0.375, 0.228], ["As", 0.875, 0.125, 0.228], ["P", 0.625, 0.875, 0.228], ["As", 0.875, 0.625, 0.228], ["In", 0.004, 0.25, 0.1824], ["In", 0.246, 0.0, 0.1824], ["In", 0.004, 0.75, 0.1824], ["In", 0.246, 0.5, 0.1824], ["In", 0.504, 0.25, 0.1824], ["In", 0.746, 0.0, 0.1824], ["In", 0.504, 0.75, 0.1824], ["In", 0.746, 0.5, 0.1824], ["P", 0.125, 0.125, 0.1368], ["As", 0.375, 0.375, 0.1368], ["P", 0.125, 0.625, 0.1368], ["As", 0.375, 0.875, 0.1368], ["P", 0.625, 0.125, 0.1368], ["As", 0.875, 0.375, 0.1368], ["P", 0.625, 0.625, 0.1368], ["As", 0.875, 0.875, 0.1368], ["In", 0.9959, 0.0093, 0.0934], ["In", 0.2432, 0.255, 0.0881], ["In", 0.9979, 0.5031, 0.0904], ["In", 0.2445, 0.7491, 0.0926], ["In", 0.4987, 0.0059, 0.0897], ["In", 0.7402, 0.2586, 0.0887], ["In", 0.5005, 0.4987, 0.0883], ["In", 0.7399, 0.7554, 0.0914], ["P", 0.1057, 0.3698, 0.0432], ["As", 0.3687, 0.1238, 0.0386], ["P", 0.1176, 0.8794, 0.0527], ["As", 0.3493, 0.6134, 0.0441], ["P", 0.6285, 0.3897, 0.0377], ["As", 0.8732, 0.1289, 0.0449], ["P", 0.6221, 0.8828, 0.0445], ["As", 0.8778, 0.6432, 0.0468], ["In", 0.0041, 0.2278, 0.991], ["In", 0.2194, 0.9863, 0.9989], ["In", 0.9947, 0.7875, 0.9992], ["In", 0.1853, 0.5205, 0.9968], ["In", 0.534, 0.2233, 0.9985], ["In", 0.7571, 0.0001, 0.9963], ["In", 0.4814, 0.7555, 0.0095], ["In", 0.7388, 0.5669, 0.9932], ["La", 0.5029, 0.7516, 0.8806], ["Hf", 0.989, 0.1286, 0.8147], ["O", 0.4212, 0.6187, 0.8354], ["O", 0.9974, 0.5421, 0.5174], ["O", 0.9648, 0.861, 0.7634], ["O", 0.0946, 0.7357, 0.6482], ["N", 0.8216, 0.6151, 0.9381], ["La", 0.4954, 0.3483, 0.7472], ["O", 0.3498, 0.6727, 0.6412], ["N", 0.1876, 0.6576, 0.731], ["La", 0.6975, 0.2254, 0.5496], ["Hf", 0.0015, 0.3268, 0.8854], ["La", 0.4849, 0.4935, 0.943], ["O", 0.1614, 0.5298, 0.5958], ["La", 0.4828, 0.0035, 0.9354], ["O", 0.1705, 0.3641, 0.8748], ["Hf", 0.0363, 0.1866, 0.5214], ["La", 0.3658, 0.2834, 0.5495], ["Hf", 0.2004, 0.2991, 0.8154], ["O", 0.6292, 0.0637, 0.7681], ["O", 0.3239, 0.2595, 0.6256], ["O", 0.9734, 0.5002, 0.8773], ["O", 0.7905, 0.2152, 0.6109], ["La", 0.9459, 0.5268, 0.7993], ["Hf", 0.5287, 0.7617, 0.5253], ["O", 0.8307, 0.3252, 0.8826], ["O", 0.1016, 0.0429, 0.4961], ["La", 0.3214, 0.9886, 0.8341], ["O", 0.048, 0.3376, 0.9434], ["O", 0.6272, 0.8711, 0.915], ["O", 0.8276, 0.9356, 0.8804], ["O", 0.6555, 0.8497, 0.5024], ["O", 0.8835, 0.1644, 0.9437], ["La", 0.2267, 0.7082, 0.583], ["O", 0.0579, 0.7895, 0.5659], ["O", 0.1582, 0.1401, 0.7918], ["Hf", 0.4396, 0.841, 0.6319], ["O", 0.8323, 0.2309, 0.6981], ["La", 0.5028, 0.9775, 0.7263], ["O", 0.1522, 0.6859, 0.8981], ["La", 0.7778, 0.7873, 0.7386], ["La", 0.3048, 0.4606, 0.6399], ["O", 0.5969, 0.3792, 0.5181], ["La", 0.5283, 0.6339, 0.6939], ["O", 0.1361, 0.1221, 0.968], ["N", 0.5054, 0.0017, 0.6389], ["La", 0.2856, 0.9647, 0.5119], ["O", 0.6964, 0.5702, 0.67], ["O", 0.5521, 0.3154, 0.8202], ["O", 0.6516, 0.2046, 0.8763], ["La", 0.9879, 0.5902, 0.6869], ["O", 0.3615, 0.8647, 0.9795], ["O", 0.5829, 0.6391, 0.979], ["La", 0.2427, 0.2696, 0.9312], ["La", 0.4142, 0.728, 0.7779], ["N", 0.4322, 0.4149, 0.8779], ["Hf", 0.9268, 0.1219, 0.6006], ["La", 0.7387, 0.363, 0.6569], ["O", 0.4277, 0.8369, 0.4798], ["La", 0.9947, 0.0072, 0.9161], ["O", 0.2188, 0.7554, 0.5082], ["N", 0.2838, 0.3048, 0.7565], ["N", 0.9108, 0.2935, 0.4948], ["O", 0.3147, 0.0689, 0.5692], ["Hf", 0.9632, 0.8164, 0.616], ["Hf", 0.918, 0.8393, 0.8305], ["O", 0.0693, 0.6373, 0.9727], ["O", 0.3957, 0.8139, 0.6995], ["O", 0.8802, 0.6245, 0.7428], ["O", 0.4856, 0.0668, 0.8688], ["O", 0.378, 0.3647, 0.4831], ["O", 0.2839, 0.4457, 0.9525], ["O", 0.9528, 0.1253, 0.7526], ["N", 0.5217, 0.1973, 0.5854], ["O", 0.7007, 0.0919, 0.4877], ["Hf", 0.577, 0.5049, 0.5571], ["O", 0.6886, 0.3913, 0.9389], ["Hf", 0.4718, 0.2445, 0.8708], ["O", 0.2682, 0.8841, 0.6334], ["O", 0.902, 0.6352, 0.6095], ["O", 0.3752, 0.4948, 0.7097], ["O", 0.3783, 0.1259, 0.6938], ["O", 0.0408, 0.1646, 0.8763], ["Hf", 0.466, 0.1908, 0.6455], ["O", 0.584, 0.769, 0.7383], ["O", 0.7433, 0.4603, 0.8314], ["O", 0.6226, 0.6727, 0.5685], ["Hf", 0.5387, 0.4935, 0.8367], ["N", 0.8687, 0.8815, 0.9655], ["O", 0.4874, 0.8608, 0.8189], ["O", 0.8534, 0.7953, 0.6654], ["N", 0.3447, 0.8873, 0.896], ["O", 0.7055, 0.2914, 0.7636], ["O", 0.4628, 0.0543, 0.5115], ["O", 0.364, 0.039, 0.7669], ["O", 0.6629, 0.0128, 0.5678], ["Hf", 0.2596, 0.1443, 0.7387], ["O", 0.1891, 0.252, 0.5085], ["N", 0.0566, 0.213, 0.5836], ["La", 0.983, 0.462, 0.5845], ["Hf", 0.7373, 0.231, 0.9281], ["La", 0.6656, 0.9975, 0.8363], ["Hf", 0.7588, 0.4983, 0.8962], ["Hf", 0.2613, 0.7885, 0.9318], ["O", 0.1613, 0.4313, 0.6839], ["O", 0.9315, 0.4231, 0.6556], ["La", 0.2626, 0.5418, 0.8706], ["N", 0.6117, 0.5728, 0.8856], ["O", 0.1578, 0.8848, 0.7191], ["N", 0.8873, 0.8704, 0.4846], ["N", 0.4379, 0.8472, 0.5689], ["O", 0.0216, 0.3071, 0.8182], ["La", 0.9882, 0.982, 0.7063], ["O", 0.5515, 0.3006, 0.6775], ["Hf", 0.7764, 0.1411, 0.7484], ["O", 0.0196, 0.9721, 0.8384], ["N", 0.7169, 0.4766, 0.5925], ["N", 0.8144, 0.1429, 0.814], ["O", 0.7659, 0.8442, 0.8069], ["Hf", 0.4961, 0.0316, 0.5727], ["La", 0.2027, 0.0785, 0.6275], ["Hf", 0.7867, 0.8038, 0.9194], ["N", 0.6479, 0.1198, 0.966], ["O", 0.137, 0.1335, 0.6954], ["O", 0.1282, 0.8831, 0.9541], ["N", 0.8916, 0.086, 0.5429], ["O", 0.5296, 0.5201, 0.7729], ["O", 0.2512, 0.8202, 0.8002], ["O", 0.5983, 0.772, 0.6433], ["Hf", 0.1199, 0.7785, 0.7691], ["O", 0.8215, 0.8558, 0.5811], ["O", 0.3733, 0.6582, 0.9245], ["Hf", 0.9945, 0.6314, 0.913], ["O", 0.5144, 0.5995, 0.5056], ["Hf", 0.2203, 0.4781, 0.7393], ["O", 0.4441, 0.2239, 0.9345], ["Hf", 0.233, 0.7734, 0.6837], ["La", 0.7153, 0.9368, 0.6395], ["La", 0.0138, 0.2945, 0.7045], ["O", 0.7718, 0.9942, 0.7077], ["Hf", 0.7913, 0.9538, 0.5311], ["O", 0.0248, 0.7011, 0.8112], ["Hf", 0.7254, 0.2893, 0.8253], ["La", 0.023, 0.7258, 0.5027], ["N", 0.9904, 0.9845, 0.6313], ["O", 0.2097, 0.4721, 0.8033], ["Hf", 0.7341, 0.6352, 0.6153], ["N", 0.9018, 0.734, 0.8792], ["O", 0.0405, 0.4529, 0.7451], ["O", 0.3169, 0.2103, 0.8501], ["O", 0.4365, 0.4577, 0.5825]]}, "definitions": "The barrier for holes is the channel's valence edge less the insulator's, and that for electrons is the insulator's conduction edge less the channel's. By our own rule, the glass's valence edge passes over one filled level for every 20 anions, which in oxides usually puts it 0.2 to 0.7 eV under the highest, and with nitrogen can put it further. Its conduction edge passes over up to as many empty levels that are spread over fewer than ten atoms.", "run_times": ["r²SCAN and HSE06 on the channel's crystal in our DFT code (8 atoms): 118 s on 16 vCPUs (AMD EPYC).", "melt, quench and vibrations of the glass with PET-MAD, 6 runs (98 atoms): 749 to 2,158 s each on 4 vCPUs (AMD EPYC, Intel Xeon).", "r²SCAN relaxation of the glass in our DFT code, 6 runs (98 atoms): 384 to 1,051 s each on 16 vCPUs (AMD EPYC, Intel Xeon).", "levels of the glass in our DFT code, once with HSE06 and twice with dielectric-dependent PBE0, 6 runs (98 atoms): 467 to 2,624 s each on 16 vCPUs (AMD EPYC, Intel Xeon).", "melt and quench of the insulator on the channel with PET-MAD, 10 runs (239 atoms): 798 to 1,563 s each on 16 vCPUs (AMD EPYC, Intel Xeon).", "r²SCAN relaxation of the stack in our DFT code, 10 runs (239 atoms): 393 to 799 s each on 16 vCPUs (AMD EPYC, Intel Xeon)."]}